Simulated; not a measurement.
{"material": "amorphous W₅₈Ni₂₈Si₁₄", "nominal_atomic_percent": {"Ni": 28.0, "Si": 14.0, "W": 58.0}, "how_its_cells_were_made": "The learned potential PET-MAD-S 1.6 cooled 6 melts of about 100 atoms (starting temperature 2800 to 3100 K) at 31 to 34 K/ps, with its pressure corrected to DFT's, to 45% of their starting temperature, and then to 300 K in a few ps. VASP, in r²SCAN at one k-point, without spin, then relaxed each glass's atoms and volume at 0 K. So fast a quench leaves more disorder than a real glass has, and the composition may really crystallise or unmix.", "cell": "Number 1 of 6. One cell's values scatter about the glass's.", "atoms_in_the_cell": {"Ni": 28, "Si": 14, "W": 58}, "structure": {"method": "A learned potential's quench, relaxed in r²SCAN by VASP.", "cubic_cell_side_angstrom": 11.194, "positions_angstrom": {"Ni": [[9.82, 1.51, 9.97], [2.84, 4.09, 10.4], [1.88, 0.1, 6.5], [2.51, 3.4, 8.21], [7.71, 5.16, 1.23], [10.96, 4.56, 1.77], [10.78, 6.57, 10.89], [3.33, 2.91, 3.28], [3.48, 1.18, 7.81], [5.82, 1.67, 2.46], [6.03, 8.33, 7.1], [8.33, 1.42, 6.19], [5.05, 6.99, 10.6], [9.09, 7.63, 4.37], [0.63, 2.94, 10.26], [9.46, 0.31, 7.91], [0.69, 7.1, 1.91], [10.85, 10.3, 9.42], [4.24, 7.61, 5.82], [0.26, 10.44, 4.49], [9.49, 3.32, 5.09], [4.64, 4.33, 7.15], [1.91, 4.98, 2.72], [5.83, 9.18, 11.08], [8.08, 9.13, 0.83], [7.96, 6.93, 6.41], [7.67, 4.2, 9.38], [9.85, 10.77, 0.3]], "Si": [[1.26, 5.12, 0.37], [6.55, 8.59, 9.16], [4.02, 5.45, 9.02], [9.75, 8.57, 10.57], [3.88, 7.94, 1.43], [0.59, 0.6, 2.55], [6.1, 4.16, 2.38], [6.01, 4.95, 10.88], [2.55, 4.73, 4.84], [8.04, 9.2, 3.02], [5.85, 6.03, 5.92], [9.38, 5.27, 6.07], [4.66, 1.21, 4.34], [0.09, 8.22, 4.12]], "W": [[2.45, 6.92, 10.36], [1.02, 8.91, 0.01], [2.29, 7.12, 4.02], [1.86, 2.71, 1.28], [2.37, 0.46, 4.24], [6.44, 6.14, 8.42], [9.1, 9.94, 5.4], [0.74, 5.09, 8.94], [5.7, 1.76, 6.63], [0.6, 2.94, 3.77], [2.28, 10.19, 8.72], [6.45, 8.36, 4.7], [11.1, 9.88, 7.03], [7.51, 2.66, 0.24], [3.51, 0.62, 1.86], [3.08, 1.52, 10.19], [7.17, 10.56, 7.17], [10.95, 1.34, 6.0], [7.92, 10.67, 9.97], [5.11, 10.82, 8.82], [3.44, 9.99, 11.1], [6.46, 7.37, 1.83], [10.34, 9.51, 2.22], [4.61, 2.99, 0.72], [11.16, 6.97, 6.35], [4.37, 10.4, 6.23], [9.71, 3.08, 7.86], [6.77, 11.02, 4.49], [2.77, 2.48, 5.89], [9.32, 6.91, 1.89], [1.04, 0.36, 0.03], [0.54, 4.06, 6.44], [9.42, 5.95, 8.53], [10.34, 2.01, 1.16], [10.82, 5.53, 4.02], [7.23, 2.49, 4.29], [5.15, 2.88, 9.21], [0.61, 7.93, 8.66], [8.05, 0.54, 1.76], [3.83, 5.41, 1.24], [3.79, 8.1, 8.34], [7.66, 5.41, 4.06], [5.83, 10.18, 2.09], [4.12, 9.24, 3.77], [5.11, 3.86, 4.8], [7.89, 6.82, 10.56], [8.94, 3.59, 2.6], [7.46, 1.76, 8.75], [2.11, 8.8, 6.05], [9.51, 0.97, 3.83], [8.9, 8.71, 8.08], [5.74, 0.66, 11.12], [0.81, 1.37, 8.41], [1.83, 9.53, 2.5], [7.31, 4.02, 6.79], [4.76, 6.25, 3.58], [2.4, 6.1, 7.09], [9.73, 4.22, 10.74]]}}, "density": {"method": "The volume that VASP's r²SCAN gave after the learned potential's quench.", "known_error": "Against 31 measured amorphous metals it was 3% high on average, and its root-mean-square error in a change was 9%.", "g_per_cm3": 15.0}, "resistivity": {"method": "Calculated by the Kubo–Greenwood formula, in r²SCAN without spin, by our plane-wave PAW DFT code, at 500 eV on a shifted 3×3×3 mesh. The formula's delta function is broadened to a half-width of 0.1 eV at 1/e of its height. The conductivity is averaged over the axes. The structure is VASP's relaxed one, with no thermal motion, so the temperature enters only by the Fermi function. Spin–orbit coupling, localisation beyond the cell, and a real sample's impurities, voids and surfaces are left out.", "known_error": "It narrowly missed our bar on 93 measured amorphous metals with under 40% of Mn, Fe and Co. It was about 10% low on average, and the root-mean-square error of the logarithm was 26% (32% among films), against 53% for one constant. By a split made afterwards, the 71 that are based on transition metals give 21% against 28%, with 83% of clearly different pairs in the right order, where our bar is 85%. All ten that measure over 300 µΩ cm came out at 0.4 to 0.7 of that. Only one of the 93 held nitrogen, and none was a boride or phosphide of an early transition metal.", "at_300_k_microohm_cm": 161.0, "at_other_broadenings_microohm_cm": {"0.05 eV": 165.0, "0.2 eV": 159.0, "0.4 eV": 153.0}, "notes_on_the_results": {"cautions": ["Among the checked alloys that were calculated at 100 to 200 µΩ cm, one constant did as well as this method (22%), so a small difference from another such alloy may not be real."]}}, "density_of_states": {"method": "Our sums over the same levels, in r²SCAN without spin, by our plane-wave PAW DFT code, each broadened by exp(−x²/s²) with s = 0.15 eV, and counting both spins.", "known_error": "It wasn't checked against measurements. A measured Sommerfeld coefficient is larger than the bare one, by the electrons' coupling to vibrations and spins.", "at_the_fermi_level_per_ev_and_atom": 0.65}, "run_times": ["r²SCAN ground state and Kubo–Greenwood sums in our DFT code (100 atoms): 220 s on 16 vCPUs (AMD EPYC)."]}